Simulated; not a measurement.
{"formula": "Pd4PtAu7", "space_group": "P-3m1", "property": "orbital make-up of the electronic states", "method": {"name": "r²SCAN, with Löwdin's projections of the states", "program": "our DFT code", "known_error": "In our tests on 61 crystals, our DFT code and VASP agreed within 0.05 eV on a centre and 1 point on a share nine times in ten, but another choice of orbitals often changes a share by 10 to 60% of itself, and typically moves a centre by 0.1 eV, or by 0.3 for an early metal's d and 0.7 for a metal's p."}, "notes": ["Our DFT code projects the states on free atoms' orbitals, made orthogonal by Löwdin's method, and our own script averages over energy, so counts and shares are approximate.", "A shell's centre is the mean energy of the middle 80% of its filled states, over all its element's atoms, and its marks are the means around their 10% and 90% points. Its count includes its share of the bonds, so a formally empty shell has one too.", "Energies are from the Fermi level, and states are counted down to −12 eV. A shell may have gaps between its marks, so its centre is a mean and needn't be a level. Weight in a distant band can pull a mark far out, and the centre too.", "Densities of states are of both spins, and are converged to about 5%, except beside narrow peaks and in dips. Those at the Fermi level are averaged over about 0.1 eV, so beside a steep edge they take in its tail.", "The rest of the states lies in shells that aren't named, such as most elements' outer s, or in no orbital, as between the atoms. Most metals' empty p shells aren't projected on, so their neighbours' counts and shares take in part of that weight.", "These states are calculated without spin–orbit coupling, which would split Au 5d and Pt 5d."], "structure": {"cell": {"a": 2.858, "c": 27.845}, "sites": [["Pd", "2d", "1/3", "2/3", 0.1661], ["Pd", "2d", "1/3", "2/3", 0.4176], ["Pt", "1a", 0, 0, 0], ["Au", "1b", 0, 0, 0.5], ["Au", "2c", 0, 0, 0.2481], ["Au", "2d", "1/3", "2/3", 0.6646], ["Au", "2d", "1/3", "2/3", 0.916]], "relaxed_in": "r²SCAN", "starting_structure": "a calculated one from the Alexandria database"}, "values": {"filled_shells": {"Pd 4d": {"electrons_per_atom": 9.4, "centre_eV": -2.09, "lower_mark_eV": -4.6, "upper_mark_eV": -0.6}, "Pt 5d": {"electrons_per_atom": 9.0, "centre_eV": -2.66, "lower_mark_eV": -5.5, "upper_mark_eV": -0.6}, "Au 5d": {"electrons_per_atom": 9.7, "centre_eV": -4.12, "lower_mark_eV": -6.1, "upper_mark_eV": -1.7}}, "states_at_the_fermi_level_per_eV_per_atom": 0.49, "mean_states_per_eV_per_atom_in_ranges_from_the_fermi_level": {"−1.5 to 0 eV": 1.38, "−0.3 to 0 eV": 0.57, "0 to 0.3 eV": 0.36, "0 to 1.5 eV": 0.3}, "shares_at_the_fermi_level_percent": {"Pd 4d": 54, "Pt 5d": 13, "Au 5d": 11, "the rest": 22}, "states_at_the_fermi_level_per_eV_per_atom_of_its_element": {"Pd 4d": 0.8, "Pt 5d": 0.77, "Au 5d": 0.09}}, "ground_state": {"method": "r²SCAN", "program": "our DFT code", "energy_above_hull_meV_per_atom": 46, "magnetic_order": "none"}, "notes_on_the_results": {"notes": ["Within 1.5 eV of the Fermi level the density of states, per eV and atom and averaged over about 0.1 eV, is highest (1.85) at −0.65 eV. Within 1.5 eV of the Fermi level it is lowest (0.27) at the upper end of that range."]}, "run_times": {"this_property": ["Our DFT code, r²SCAN single point with density of states (12 atoms, 588 k-points, 2,028-point k-mesh for the density of states): 60 s on 16 vCPUs (Intel Xeon)."]}}